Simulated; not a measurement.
{"formula": "TeI4", "space_group": "I4_1/amd", "property": "relaxed structure and ground state", "method": {"name": "LAK", "program": "VASP 6.6.1", "in_general": "The crystal is relaxed with density functional theory in VASP, a plane-wave PAW code, using LAK, a meta-GGA functional, with spin. DFT starts from a learned potential's guess (PET-MAD or PET-OMat) where that lies near the starting structure, and from the starting structure too where the guess goes far. A few collinear magnetic orders are tried wherever a moment survives, and the relaxation keeps the starting symmetry unless such an order lowers it. All this is at 0 K, for perfectly ordered crystals, without zero-point energy, spin–orbit coupling, a Hubbard U or long-range dispersion forces. VASP gives the energies, forces and stresses, and our own optimiser moves the atoms and the cell, with the stress corrected for the finite cutoff.", "caveats": ["Spin–orbit coupling, which is left out, may narrow this gap. In our tests on 207 iodides, pooled over methods from PBE and r²SCAN to hybrids and G₀W₀, it took 0.2 eV off the gap in the median, and up to 0.5."]}, "values": {"volume_Å3_per_atom": 45.85, "density_g_per_cm3": 4.6, "formation_energy_eV_per_atom": -0.1, "band_gap_eV": 1.89, "least_direct_gap_eV": 1.91, "magnetic_order": "none"}, "structure": {"origin_choice": 2, "cell": {"a": 17.364, "c": 12.166}, "sites": [["Te", "16h", 0, 0.1099, 0.2273], ["I", "16h", 0, 0.121, 0.5031], ["I", "16h", 0, 0.1264, -0.0019], ["I", "32i", 0.122, 0.0026, 0.2369]], "relaxed_in": "LAK", "starting_structure": "a calculated one from the Materials Project", "before_relaxation": {"space_group": "I4_1/amd", "origin_choice": 2, "cell": {"a": 17.337, "c": 12.095}, "sites": [["Te", "16h", 0, 0.1116, 0.23], ["I", "16h", 0, 0.124, 0.5014], ["I", "16h", 0, 0.1259, 0.0015], ["I", "32i", 0.1201, 0.0045, 0.2399]]}}, "notes_on_the_results": {"notes": ["Relaxed TeI₄: space group I4_1/amd, 40 atoms in the primitive cell, 45.85 Å³ per atom, 4.60 g/cm³", "Neighbours: Te has 6 I (3 at 2.80 to 2.82 and 3 at 3.32 to 3.36 Å). I1 has 3 Te (2 at 3.32 and 1 at 3.36 Å). I2 has 1 Te at 2.80 Å. I3 has 1 Te at 2.82 Å.", "The strongest bonds, judged by their lengths, form separate Te₄I₁₆ groups, and the shortest contact between those is I–I at 4.20 Å.", "Formation energy: −0.100 eV per atom, from trigonal Te (space group P3_121) and solid I₂ (space group Cmce).", "Magnetism: no moments survive from a start with parallel spins.", "Band gap (LAK): 1.89 eV, indirect, from a point near k = (0.11, 0, 0.33) to a point near k = (0, 0, 0.53). At their nearest, the two edges' k-points lie 0.11 Å⁻¹ apart. The least direct gap is 1.91 eV, at a point near k = (0.04, 0, 0.44). Spin–orbit coupling, which is left out, may narrow this gap. In our tests on 207 iodides, pooled over methods from PBE and r²SCAN to hybrids and G₀W₀, it took 0.2 eV off the gap in the median, and up to 0.5. Here k is in the reciprocal axes of the conventional cell."]}, "run_times": {"this_calculation": ["The learned potential PET-MAD, first guess at the structure, which DFT may not use (40 atoms): 12 s on 4 vCPUs (AMD EPYC).", "VASP, LAK single point (40 atoms, 4 k-points, spin-polarised, light settings): 19 min on 4 vCPUs (AMD EPYC).", "The learned potential PET-OMat, finite-difference Hessian to precondition DFT's relaxation, 2 runs (40 atoms): 9 to 11 s each on 4 vCPUs (AMD EPYC).", "VASP, LAK relaxation, 2 runs (40 atoms): 28 min (3×3×3 k-mesh, 3 steps) and 33 min (4 k-points, 5 steps) on 16 vCPUs (AMD EPYC).", "VASP, LAK single point with band energies (40 atoms, 2×2×2 k-mesh, bands at 63 k-points): 89 min on 16 vCPUs (AMD EPYC).", "Together these used 41 vCPU-hours."]}}